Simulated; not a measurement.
{"formula": "CuAgAu4", "space_group": "Cmmm", "property": "relaxed structure and formation energy", "method": {"name": "r²SCAN", "program": "dft", "known_error": "On alloys and other crystals with few anions or none in our tests, it missed measured formation enthalpies by 0.05 eV per atom and volumes by 1.5% on average. Its competing phases and elements may have used any of our builds. Put on one zero, their energies agreed within 0.13 meV per atom in nine of ten, but about one magnetic run in fifty ended in another state."}, "notes": ["A learned potential took the relaxation's first steps, and DFT finished it. No distortion of lower symmetry was looked for, except any that an order of spins or orbitals brings, so the crystal may be unstable against one.", "The values with spin–orbit coupling rest on a further run, with no atom moved. All the others leave it out.", "The hull is built from a list of measured and predicted phases of these elements, in the same method. Most of those were relaxed by a learned potential and then loosely by DFT, which in a few left the potential's cell as it was.", "In our tests the cohesive energies of 22 transition metals missed by 0.4 eV per atom on average, and a compound carries its elements' errors in proportion.", "The states at the Fermi level are averaged over about 0.1 eV.", "A label such as Au1 counts that element's sites, in the structure's order.", "The formation energy is relative to fcc Cu, fcc Ag and fcc Au.", "Our list of phases has no other structure of this formula, so none was compared."], "structure": {"cell": {"a": 4.813, "b": 8.704, "c": 4.792}, "sites": [["Cu", "2a", 0, 0, 0], ["Ag", "2c", 0.5, 0, 0.5], ["Au", "4i", 0, 0.3351, 0], ["Au", "4j", 0, 0.1608, 0.5]], "relaxed_in": "r²SCAN", "before_relaxation": {"source": "a calculated one from the Alexandria database", "space_group": "Cmmm", "cell": {"a": 4.879, "b": 8.801, "c": 4.864}, "sites": [["Cu", "2a", 0, 0, 0], ["Ag", "2c", 0.5, 0, 0.5], ["Au", "4i", 0, 0.3343, 0], ["Au", "4j", 0, 0.1616, 0.5]]}}, "values": {"formation_energy_eV_per_atom": 0.001, "energy_above_hull_meV_per_atom": 59, "cohesive_energy_eV_per_atom": 3.41, "band_gap_eV": 0.0, "states_at_fermi_level_per_eV_per_atom": 0.28, "unenhanced_sommerfeld_coefficient_mJ_per_K2_per_mol_of_atoms": 0.66, "density_g_per_cm3": 15.87, "volume_Å3_per_atom": 16.73, "magnetic_order": "none", "formation_energy_with_spin_orbit_eV_per_atom": 0.002, "band_gap_with_spin_orbit_eV": 0.0, "states_at_fermi_level_with_spin_orbit_per_eV_per_atom": 0.29, "dimensions_of_bonding": 3, "is_polar": false, "nearest_neighbours_Å": {"Cu–Au": 2.77, "Ag–Au": 2.78}, "neighbours": {"Cu": "10 Au (4 at 2.77, 4 at 2.80 and 2 at 2.92 Å)", "Ag": "10 Au (4 at 2.78, 4 at 2.79 and 2 at 2.95 Å)", "Au1": "2 Ag at 2.79 Å, 3 Cu (2 at 2.80 and 1 at 2.92 Å) and 5 Au (2 at 2.83, 2 at 2.84 and 1 at 2.87 Å)", "Au2": "2 Cu at 2.77 Å, 3 Ag (2 at 2.78 and 1 at 2.95 Å) and 5 Au (1 at 2.80, 2 at 2.84 and 2 at 2.86 Å)"}, "shortest_distances_of_other_pairs_Å": {"Cu–Ag": 3.4}, "lowest_mixture_of_other_formulas": [{"formula": "AgAu3", "space_group": "Pm-3m", "share_of_atoms": 0.667, "formation_energy_eV_per_atom": -0.06, "structure_is_from": "the Materials Project"}, {"formula": "CuAu", "space_group": "P4/mmm", "share_of_atoms": 0.333, "formation_energy_eV_per_atom": -0.055, "structure_is_from": "the Materials Project"}], "energy_above_that_mixture_meV_per_atom": 59}, "notes_on_the_results": {"notes": ["No lower state came from starting with parallel spins."]}, "run_times": {"relaxation_and_ground_state": ["The learned potential PET-MAD, first guess at the structure, which DFT may not use (6 atoms): 10 s on 4 vCPUs (AMD EPYC).", "r²SCAN single point, 5 runs (6 atoms): from 5 s (96 k-points, spin-polarised) to 11 s (300 k-points, spin-polarised, light settings) on 4 vCPUs, summing to 43 s.", "r²SCAN relaxation, 2 runs (6 atoms): 8 s (448 k-points, 6 steps) and 19 s (800 k-points, 5 steps) on 16 vCPUs.", "r²SCAN single point with band energies (6 atoms, 448 k-points, bands at 335 k-points): 7 s on 16 vCPUs (AMD EPYC).", "r²SCAN single point with density of states (6 atoms, 216 k-points, 1,728-point k-mesh for the density of states): 10 s on 4 vCPUs (AMD EPYC).", "r²SCAN+SOC single point with density of states (6 atoms, 216 k-points, 1,728-point k-mesh for the density of states): 20 s on 16 vCPUs (AMD EPYC).", "Together these used 19 vCPU-minutes."]}}